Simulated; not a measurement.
{"formula": "ScHfSi2", "space_group": "Amm2", "property": "plasma frequency and Fermi velocity", "method": {"name": "r²SCAN", "program": "The DFT code and BoltzTraP2 26.3.1", "known_error": "In our tests on 28 metals, its plasma frequencies missed the measured ones by 13% in the median and were mostly too high, most of all in the magnets Fe and FeSn, at 1.7 and 2.6 times the measured."}, "notes": ["BoltzTraP2 interpolated the bands from 1210 irreducible k-points. The sums over the Fermi surface are at 300 K, without spin–orbit coupling. The plasma frequency is Drude's, unscreened. All electrons are taken to have one mean free path λ, which isn't calculated. Correlations that make electrons heavier are left out."], "structure": {"cell": {"a": 3.701, "b": 3.821, "c": 9.835}, "sites": [["Sc", "2a", 0, 0, 0], ["Hf", "2b", 0.5, 0, 0.283], ["Si", "2a", 0, 0, 0.7245], ["Si", "2b", 0.5, 0, 0.5618]], "relaxed_in": "r²SCAN", "starting_structure": "a calculated one from the Materials Project"}, "values": {"plasma_frequency_eV": 3.52, "rms_fermi_velocity_1e5_m_per_s": 4.75, "resistivity_times_mean_free_path_1e-16_ohm_m2": 19.2, "lowest_plasma_frequency_eV": 2.73, "highest_plasma_frequency_eV": 4.59, "resistivity_times_mean_free_path_along_best_axis_1e-16_ohm_m2": 11.3, "resistivity_times_mean_free_path_along_worst_axis_1e-16_ohm_m2": 30.5}, "ground_state": {"method": "r²SCAN", "program": "dft", "energy_above_hull_meV_per_atom": 16, "magnetic_order": "none"}, "notes_on_the_results": {"notes": ["The plasma frequency is 4.59 eV along a, 2.94 along c and 2.73 along b, with a root mean square of 3.52. On their own k-mesh, these sums have 0.37 states per eV and atom at the Fermi level.", "The resistivity times λ is 11.3 × 10⁻¹⁶ Ω m² along a, 29.2 along c and 30.5 along b, with a harmonic mean of 19.2."]}, "run_times": {"this_property": ["r²SCAN single point with band energies, 4 runs (4 atoms, 720 k-points): from 12 s (bands at 180 k-points) to 19 s (bands at 320 k-points) on 4 vCPUs (AMD EPYC), summing to 60 s.", "r²SCAN single point with band energies (4 atoms, 720 k-points, bands at 1,210 k-points): 9 s on 16 vCPUs (AMD EPYC).", "BoltzTraP2, band interpolation and Boltzmann transport, 3 runs (4 atoms, 3 bands): from 4 s (180 irreducible k-points) to 8 s (1,210 irreducible k-points) on 4 vCPUs (AMD EPYC), summing to 17 s.", "Together these used 7.5 vCPU-minutes."]}}